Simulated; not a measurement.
{"formula": "RbB3O5", "space_group": "P2_12_12_1", "property": "band gap", "method": {"name": "HSE06, without phonons or spin–orbit coupling, but for the values that name the coupling", "program": "dft"}, "notes": ["HSE06's band edges were sought on its k-mesh, at points where the ground state's bands lie at or near their edges, and where its own levels pointed to a narrower gap. So a place that symmetry doesn't fix is usually taken from those bands, and is only rough.", "Coordinates of k are in the reciprocal axes of the conventional cell."], "values": {"band_gap_eV": 7.21, "gap_type": "indirect, but nearly direct", "valence_top_at": "near k = (0, 0.26, 0)", "conduction_bottom_at": "Γ", "least_direct_gap_eV": 7.24, "least_direct_gap_at": "Γ", "band_gap_with_spin_orbit_eV": 7.21}, "structure": {"cell": {"a": 6.226, "b": 8.461, "c": 8.735}, "sites": [["Rb", "4a", 0.134, 0.1566, 0.3964], ["B", "4a", 0.128, 0.21, 0.7974], ["B", "4a", 0.1315, 0.4996, 0.7563], ["B", "4a", 0.2149, 0.3805, 0.0087], ["O", "4a", 0.0909, 0.061, 0.7435], ["O", "4a", 0.1292, 0.3357, 0.6997], ["O", "4a", 0.1736, 0.2298, 0.9515], ["O", "4a", 0.2175, 0.5072, 0.9131], ["O", "4a", 0.2359, 0.3946, 0.1628]], "relaxed_in": "r²SCAN", "starting_structure": "a measured one from the Crystallography Open Database"}, "ground_state": {"method": "r²SCAN", "program": "dft", "energy_above_hull_meV_per_atom": 1, "band_gap_eV": 6.09, "magnetic_order": "none"}, "notes_on_the_results": {"notes": ["At their nearest, the two edges' k-points lie 0.19 Å⁻¹ apart.", "Spin–orbit coupling doesn't change the gap in r²SCAN on this structure, and so is taken not to change HSE06's."], "on_the_method": {"known_error": "In our tests on 19 crystals other than halides to which it gave over 6 eV, HSE06 missed the measured gap, mostly an edge of absorption, by 0.65 eV on average, and was usually too narrow."}}, "run_times": {"this_property": ["HSE06 single point with band energies (36 atoms, 3×3×3 k-mesh, bands at 8 k-points): 51 s on 16 vCPUs (AMD EPYC).", "r²SCAN+SOC single point with band energies (36 atoms, 24 k-points, with a search for the band edges over many further k-points): 2.2 min on 16 vCPUs (AMD EPYC).", "Together these used 50 vCPU-minutes.", "Of these, the runs added for a study of the band edges with spin–orbit coupling (methods run: r²SCAN+SOC) used 36 vCPU-minutes.", "A calculation may also rest on runs that weren't added for it."]}}